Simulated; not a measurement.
{"molecule": "InH(OH)2", "what": "The cross section and rate for the ionisation of hydridodihydroxoindium by electrons, with its polarisability, in the gas", "formula": "H3InO2", "ligands": {"OH": "hydroxo"}, "about": "Each species is calculated as one molecule in vacuum, in its lowest form found. Molecules are chosen to fill series, and some have never been made.", "series": ["The ions of MH(OH)2, in the gas", "The ions of In(OH)2X, in the gas", "The ions of InHX2, in the gas", "The ions of InH₃₋ₙ(OH)ₙ, in the gas", "The ions of InH(OH)ₙ, in the gas"], "method": {"structure": "The lowest form found of the neutral, a singlet, from starts that the learned potential OrbMol-v2 proposed. It was relaxed in ωB97X-D3(BJ), in PySCF.", "cross_section": "The binary-encounter-Bethe (BEB) model of Kim and Rudd (Phys. Rev. A 50, 3954), a formula with no fitted constant, on the binding and kinetic energies of Hartree–Fock orbitals from PySCF 2.15.1. Those are in def2-TZVP. The level with the largest share (100%) of the orbital that ωB97X-D3(BJ)'s ion lacks is moved to ωB97M-V's vertical ionisation energy, as is any that lies above that, and the others keep Hartree–Fock's energies, which are often too deep. The rates depend strongly on those levels, so they're rougher than the peak. It's the total over all the ions that a collision gives, but leaves out excitation followed by autoionisation. Orbitals of like energies are listed together. Atoms beyond Ne have that basis uncontracted, and SBKJC core potentials, after Huo and Kim (Chem. Phys. Lett. 319, 576). Ionisation from those cores is left out.", "on_G₀W₀'s_levels": "The same sum, on ωB97X-D3(BJ)'s orbitals in that basis, with their binding energies from PySCF's G₀W₀ (density-fitted, by analytic continuation), and with no level moved. Each estimates a band of the photoelectron spectrum, without spin–orbit coupling, though beyond about 20 eV a real band often breaks up into satellites. Levels that DFT puts deeper than 40 eV only keep DFT's energies, and are marked so. A level's make-up is Löwdin's, in the free atoms' orbitals.", "dipole_and_polarisability": "ωB97M-V without its VV10 term, in PySCF, with all electrons in x2c-TZVPPall and diffuse functions. The polarisability is the electronic part alone, from the dipole in small static fields."}, "checks_against_measurements": ["On 13 measured peak cross sections of main-group molecules (etchants, CO2 and halides of Si, Ga, Ge and Sn), BEB on Hartree–Fock's levels is off by a mean of 1.54 Å² (20.6%), and it misses the limits that were set beforehand (20% in values, 50% in their differences, and 85% of those with the right sign). Its mean signed error is -9.8%, and its largest is 3.71 Å². Its differences between related molecules are 38% off, and 10 of the 11 that are clearly not zero have the right sign. On those 13, BEB on G₀W₀'s levels is off by 22.7%, and misses the limits too. On 7 more (alcohols, oxides of nitrogen and C2H2), which are too few to judge, the two are off by 12.5% and 20.6%, or 16.1% and 19.5% with a rough value for SiMe4.", "The rates, and the cross sections away from the peak, aren't checked.", "On 240 measured photoelectron bands up to 20 eV, of 50 small closed-shell molecules with no metal (matched in order), G₀W₀ is off by a mean of 0.24 eV (1.6%) and at most 1.0 eV, which passes the limit of 3% that was set beforehand. On 58 measured first bands of closed shells, many with heavy atoms, G₀W₀ is off by a mean of 0.15 eV (1.3%) and at most 0.5 eV, which passes the limit of 3% that was set beforehand. Radicals' aren't checked.", "On 16 measured polarisabilities (of hydrides, halides, three metallocenes and OsO4), ωB97M-V is off by a mean of 0.31 Å³ (3.6%), which passes the limit of 6% that was set beforehand, as do its trends. It had no case like this one, so this counts as unchecked."], "vertical_ionisation_energy_eV": {"ωB97M-V": 10.92, "PBE0-D3(BJ)": 10.49, "r²SCAN-D4": 10.23, "B2GP-PLYP-D3(BJ)": 10.85, "CCSD(T)": 11.02}, "Hartree–Fock_orbitals_[binding_eV,kinetic_eV,electrons]": [[12.3, 40.9, 2], [12.5, 60.0, 2, "moved to the ionisation energy"], [12.9, 57.3, 4], [14.6, 42.4, 2], [16.8, 53.6, 2], [17.4, 47.8, 2], [28.3, 121.0, 10], [34.8, 72.9, 4], [97.8, 89.6, 6], [145.0, 59.7, 2], [558.5, 794.5, 4]], "BEB_cross_section_Å²": {"12 eV": 0.0761, "15 eV": 0.72, "20 eV": 2.21, "30 eV": 4.44, "50 eV": 6.77, "70 eV": 7.59, "100 eV": 7.77, "200 eV": 6.75, "500 eV": 4.31, "1000 eV": 2.71}, "its_peak": {"eV": 92, "Å²": 7.79}, "BEB_rate_coefficient_for_Maxwellian_electrons_m³_per_s": {"kT = 2 eV": {"value": 9.8e-17, "with_the_methods'_highest_and_lowest_ionisation_energies": [9.5e-17, 1.2e-16]}, "kT = 3 eV": {"value": 1e-15, "with_the_methods'_highest_and_lowest_ionisation_energies": [9.8e-16, 1.1e-15]}, "kT = 5 eV": {"value": 7.6e-15, "with_the_methods'_highest_and_lowest_ionisation_energies": [7.5e-15, 8.2e-15]}, "kT = 10 eV": {"value": 4.5e-14, "with_the_methods'_highest_and_lowest_ionisation_energies": [4.4e-14, 4.6e-14]}}, "on_G₀W₀'s_levels": {"G₀W₀_levels_[binding_eV,kinetic_eV,electrons,make-up]": [[11.0, 61.7, 2, "99% O 2p"], [11.4, 56.1, 4, "84% O 2p"], [11.6, 53.7, 2, "73% O 2p"], [13.6, 39.5, 2, "39% O 2p, 28% H 1s"], [15.5, 56.0, 2, "68% O 2p"], [16.4, 45.4, 2, "59% O 2p, 22% In 5s"], [24.9, 117.9, 4, "92% In 4d"], [25.3, 120.1, 6, "98% In 4d"], [30.0, 73.6, 4, "72% O 2s"], [85.5, 89.8, 6, "100% In 4p", "DFT's"], [128.6, 60.4, 2, "99% In 4s", "DFT's"], [522.2, 793.9, 4, "100% O 1s", "DFT's"]], "BEB_cross_section_Å²": {"12 eV": 0.167, "15 eV": 1.07, "20 eV": 2.79, "30 eV": 5.26, "50 eV": 7.83, "70 eV": 8.66, "100 eV": 8.81, "200 eV": 7.59, "500 eV": 4.81, "1000 eV": 3.02}, "its_peak": {"eV": 91, "Å²": 8.83}, "BEB_rate_coefficient_for_Maxwellian_electrons_m³_per_s": {"kT = 2 eV": 1.5e-16, "kT = 3 eV": 1.4e-15, "kT = 5 eV": 9.8e-15, "kT = 10 eV": 5.4e-14}, "agreement": "Its first level, at 11.02 eV, is 1% above ωB97M-V's vertical ionisation energy. Its peak is 13% above that on Hartree–Fock's levels, and its rate at kT = 3 eV is 38% above theirs."}, "in_ωB97M-V": {"dipole_moment_D": 2.38, "mean_polarisability_Å³": 6.55}, "atoms_in_ωB97X-D3(BJ)_Å": "In 0.000 0.000 0.000; H 0.424 0.995 -1.296; O 0.856 -0.098 1.787; H 1.597 0.497 1.920; O -1.481 -1.304 -0.008; H -1.555 -1.764 0.833", "run_times": ["ωB97X-D3(BJ) relaxations of a neutral species, with its vibrations, and its single points in four functionals and with spin–orbit coupling, and its ions at that structure, its Hartree–Fock orbitals and its dipole in small fields, in PySCF (6 atoms): 329 s on 4 vCPUs (Intel Xeon).", "ωB97X-D3(BJ) single points of a neutral and its cation, with the neutral's Hartree–Fock orbitals and G0W0 levels, in PySCF (6 atoms): 37 s on 4 vCPUs (AMD EPYC)."]}